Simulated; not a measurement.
{"formula": "Li5Ca9(BO3)7F2", "space_group": "P1", "property": "spin–orbit splittings at the band edges", "method": {"name": "r²SCAN with spin–orbit coupling", "program": "dft", "known_error": "In our tests on 11 semiconductors with no atom heavier than tellurium, r²SCAN's split-off energies were typically 5% under the measured ones (in Carrier and Wei, arXiv:cond-mat/0403409), while its gaps are usually too narrow, and its spin splittings have had only one test against measurement (Sakano et al., arXiv:1205.3005)."}, "notes": ["The bands, and so the gap, were made self-consistent with spin–orbit coupling, with no atom moved.", "The remaining notes are on the crystal's structure and ground state.", "The gap in r²SCAN is typically 20 to 30% too narrow, by our tests."], "caution": "The crystal's structure or ground state is in some doubt; see the notes after the results.", "values": {"r²SCAN_gap_without_the_coupling_eV": 4.9, "r²SCAN_gap_with_the_coupling_eV": 4.9, "valence_top_at": "Γ", "conduction_bottom_at": "Γ", "valence_spin_splitting_meV": 0, "valence_spin_splitting_coefficient_α_eV_Å": "under 0.05", "conduction_spin_splitting_meV": 0, "conduction_spin_splitting_coefficient_α_eV_Å": "under 0.05"}, "structure": {"cell": {"a": 3.545, "b": 12.838, "c": 12.892, "alpha": 60.12, "beta": 88.17, "gamma": 87.96}, "sites": [["Li", "1a", 0, 0, 0], ["Li", "1a", 0.0281, 0.4481, 0.8853], ["Li", "1a", 0.0721, 0.6761, 0.4764], ["Li", "1a", 0.5233, 0.1156, 0.5116], ["Li", "1a", 0.9917, 0.5174, 0.161], ["Ca", "1a", 0.0175, 0.8594, 0.7197], ["Ca", "1a", 0.0532, 0.0941, 0.3313], ["Ca", "1a", 0.4678, 0.5204, 0.3678], ["Ca", "1a", 0.497, 0.7972, 0.9961], ["Ca", "1a", 0.4982, 0.2297, 0.8465], ["Ca", "1a", 0.524, 0.3548, 0.1005], ["Ca", "1a", 0.5417, 0.62, 0.6965], ["Ca", "1a", 0.6018, 0.8839, 0.27], ["Ca", "1a", 0.9971, 0.2518, 0.5878], ["B", "1a", 0.0166, 0.6124, 0.9268], ["B", "1a", 0.0234, 0.7279, 0.2137], ["B", "1a", 0.0411, 0.1377, 0.0949], ["B", "1a", 0.5003, 0.0283, 0.8014], ["B", "1a", 0.5097, 0.3177, 0.3359], ["B", "1a", 0.5574, 0.8501, 0.5031], ["B", "1a", 1.0077, 0.4484, 0.6232], ["O", "1a", 0.0121, 0.4942, 0.0187], ["O", "1a", 0.0123, 0.7074, 0.9477], ["O", "1a", -0.0027, 0.3314, 0.7157], ["O", "1a", 0.0252, 0.6331, 0.8106], ["O", "1a", 0.041, 0.2295, 0.1221], ["O", "1a", 0.0634, 0.5414, 0.6439], ["O", "1a", 0.0928, 0.0208, 0.1887], ["O", "1a", 0.1577, 0.7377, 0.3075], ["O", "1a", 0.4979, 0.011, 0.9162], ["O", "1a", 0.4913, 0.4306, 0.2372], ["O", "1a", 0.5006, 0.9281, 0.7877], ["O", "1a", 0.5027, 0.1428, 0.7056], ["O", "1a", 0.5033, 0.3031, 0.4497], ["O", "1a", 0.5296, 0.8312, 0.6178], ["O", "1a", 0.5344, 0.2175, 0.3231], ["O", "1a", 0.5649, 0.963, 0.4043], ["O", "1a", 0.5781, 0.7524, 0.4851], ["O", "1a", 0.9543, 0.8293, 0.1056], ["O", "1a", 0.9597, 0.6161, 0.2296], ["O", "1a", 0.9655, 0.47, 0.5069], ["O", "1a", 0.9878, 0.1605, 0.9812], ["F", "1a", 0.0246, 0.0719, 0.5425], ["F", "1a", 0.5305, 0.4078, 0.8845]], "relaxed_in": "r²SCAN", "starting_structure": "a measured one from the Crystallography Open Database"}, "ground_state": {"method": "r²SCAN", "program": "dft", "energy_above_hull_meV_per_atom": 5, "magnetic_order": "none"}, "notes_on_the_results": {"notes": ["Without the coupling, neither edge is a threefold level that lies clear of the other bands, so no split-off energy is given.", "Spins at the valence edge: the band's two branches lie within 1 meV of each other. Near Γ they have no splitting that is linear in k, or one with a coefficient under 0.05 eV Å.", "Spins at the conduction edge: the band's two branches lie within 1 meV of each other. Near Γ they have no splitting that is linear in k, or one with a coefficient under 0.05 eV Å.", "The remaining notes are on the crystal's structure and ground state.", "The crystal's relaxation moved far from the starting structure."]}, "run_times": {"this_property": ["r²SCAN+SOC single point with band energies (44 atoms, 24 k-points, with a search for the band edges over many further k-points): 4.2 min on 16 vCPUs (AMD EPYC)."]}}